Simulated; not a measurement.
{"step": "Al(N(CH3)2)3* → Al(N(CH3)2)2* + N(CH3)2*", "covered_by": "Cl*, 8 in the cell, or 5.0 a nm²", "face": "RuAl(100)", "about": "Part of a network of reactions for the thermal atomic layer deposition of RuAl on itself. The slab was cut from the crystal at rev-vdW-DF2's lattice (a = 2.993 Å), and is 8.8 Å thick, with its lowest 57% of atoms held and Al outermost. In rev-vdW-DF2 it had the lowest surface energy of 8 endings of 5 low-index faces that aren't polar, each in its smallest cell, at chemical potentials midway between those of the film's equilibria with its two neighbouring solids. In rev-vdW-DF2's tests of this slab with Cl, CO and an adatom, a finer k-mesh than the energies' moved an energy of adsorption by up to 0.02 eV (0.9%), a wider cell (where the site was the same) by 0.02 eV (0.9%), and more held layers by 0.02 eV (1.2%), where the percentages are of those energies' mean size.", "method": "Plane-wave PAW DFT in our DFT code. rev-vdW-DF2 made the structures and vibrations, from starts that learned potentials proposed, and r²SCAN+rVV10, optB88-vdW and RPBE are single points on those structures. optB88-vdW is close kin to rev-vdW-DF2, so their agreement shows little. RPBE has no dispersion, so it binds large fragments too weakly, to the slab and to each other. A star marks what is adsorbed. Energies are electronic, with no zero-point energy unless they say so. PET-MAD ran with D3 dispersion. The slab is Al72Ru54, with its lowest 72 atoms held, in a cell of 1.61 nm² by 27.5 Å, with a dipole correction. Its k-mesh is 2×2 shifted for structures and 3×3 for energies, which are extrapolated from a Gaussian smearing of 0.2 eV. Each energy had a search for lower electronic states. rev-vdW-DF2's also tested for a magnet, and the other methods have spin only where it found one. In a bond or a structure the slab's atoms are marked (s) and the layer's (l), and z is from the slab's highest atom under the layer alone. Atoms count as bonded within 1.22 times the sum of their covalent radii plus 0.1 Å, and hollows of different stacking aren't told apart. Wavenumbers are with the slab held still, so by the reduced mass the stretch of a bond to one of its atoms is too low, by up to about half where that atom is much the lighter. The layer is held still too, so the stretch of a heavy atom's bond to one of its light atoms can be several times too low. The layer's copies are spectators, and whatever the equation names is added to them. Every structure has that same count, which stay whole on the slab but are arranged anew, and its energy is taken against the layer alone, as its own search arranged it, which needn't be the lowest way. What is added can squeeze the spectators into the rest of a small cell, which can cost more than on a wide face at this coverage. Only a metal atom that is added, bare or in a complex, may bond to spectators, and not if one of its ligands is their like. Any other bond to one counts as another species, and so as another step. Whether such a layer would form, or last at a process's temperature, isn't tested here. Each reactant and product is at its lowest found, in a cell of its own with the whole layer. But Al(N(CH3)2)3* was sought by landing the free molecule, so a lower form may lie behind a barrier. A path may pass through such a form, and the values still count from the given one.", "the_layer_alone_in_rev-vdW-DF2": {"copies_by_their_bonds": {"Cl to 2 Al": 5, "Cl to 1 Al": 3}}, "search": "The learned potential PET-MAD began 18 scans and 40 guesses with the bonds half made, tried tops in 112 further arrangements of the spectators, and refined the lowest. DFT tried 3 of its lowest paths, and a lower one may exist. Moves between sites, of the spectators too, are taken to be faster than the step.", "known_errors": ["Against 15 barriers of small molecules on Ru, Rh, Ir and NiAl, derived from measurements (three are those of functionals that match molecular beams, one of them RPBE), the mean absolute error was 0.41 eV (46% of the mean size) in rev-vdW-DF2, 0.50 (55%) in r²SCAN+rVV10, 0.35 (39%) in optB88-vdW and 0.16 (18%) in RPBE. On average rev-vdW-DF2 put the 7 from the gas 0.56 eV (77%) too low, the 5 splittings on the surface 0.29 eV (31%) too low and the 3 recombinations 0.28 eV (22%) too high. In rev-vdW-DF2, 29 differences between them of over 0.2 eV (0.87 on average) were 58% off, and 86% had the right sign. So rev-vdW-DF2 missed our pass mark (0.2 eV and 25%, with differences under 50% off and 85% right in sign). RPBE met it. Trends between faces are barely tested. No measured case had a halogen, a precursor or a large ligand, or was on Mo or a silicide.", "In all 26 whole reactions that were checked against tabulated enthalpies (of metal halides, carbonyls and RuO₄), all four methods put the way from the gaseous precursor to the film too far uphill, by a mean 1.6 to 1.9 eV a molecule (47% to 57% of the mean size). Their spread doesn't show this error, and how it's shared among the steps is unknown.", "That check is of clean faces. Among spectators only two values were checked, water's binding among O on Ru and CO's barrier to burning among O on Rh (with 0.44 of a layer, against the measured 0.5), and the mean absolute error was 0.18 eV (20% of the mean size) in rev-vdW-DF2, 0.33 (37%) in r²SCAN+rVV10, 0.18 (21%) in optB88-vdW and 0.27 (30%) in RPBE. These are too few for a pass.", "A lower arrangement may exist. A fragment that is no step's reactant has seldom had such a start.", "Of 161 random states and tops on covered faces, a search twice as long from another seed found one lower by over 0.1 eV for 29 (18%), by 1.12 eV at most, and only a higher one for 25. It found one for 1 of the 2 that had none.", "In 14 random cases with no spin in the narrower cells, VASP's r²SCAN+rVV10 gave the saddles' heights over their two ends within 0.008 eV of this program's on average (1.0% of their mean size), and 0.04 eV at worst."], "outcome": "The top is a saddle that was converged on DFT's forces, with a negative curvature along its mode. DFT relaxations from its two sides gave the structures before and after it. Those could stop at 0.05 eV/Å, so either may be a shelf and no true minimum.", "top_above_the_reactants_eV": {"covered": {"rev-vdW-DF2": 1.48, "r²SCAN+rVV10": 1.66, "optB88-vdW": 1.5, "RPBE": 1.8, "range": "0.32 eV, 20% of their mean size (0.18 eV without RPBE)"}, "clean": {"rev-vdW-DF2": 0.8, "r²SCAN+rVV10": 0.93, "optB88-vdW": 0.78, "RPBE": 0.64}}, "top_above_the_free_molecule_eV": {"covered": {"rev-vdW-DF2": -1.94, "r²SCAN+rVV10": -2.15, "optB88-vdW": -2.13, "RPBE": 0.69, "range": "2.84 eV, 164% of their mean size (0.21 eV without RPBE)", "signs": "differ, but only by RPBE's"}, "clean": {"rev-vdW-DF2": -2.16, "r²SCAN+rVV10": -2.19, "optB88-vdW": -2.27, "RPBE": -0.51}}, "rise_of_the_top_from_the_clean_face_eV": {"rev-vdW-DF2": 0.22, "r²SCAN+rVV10": 0.04, "optB88-vdW": 0.14, "RPBE": 1.2, "range": "1.16 eV, 290% of their mean size (0.18 eV without RPBE)", "signs": "agree"}, "rates": {"about": "By transition-state theory, at kT/h over the highest in free energy of the top and the two sides, with no tunnelling, diffusion or count of equivalent paths. Where two fragments meet, a constant is per site, and is to be multiplied by both coverages. The adsorbate's atoms vibrate harmonically on a rigid slab, with imaginary modes and those under 50 cm⁻¹ raised to that, which understates the entropy of what is loosely bound. They leave out the layer's own vibrations and the entropy of its arrangements. The products apart have no energy here, so no rise to them is counted.", "°C": [200, 300, 400], "forward": {"rev-vdW-DF2_zero_point_change_to_the_top_eV": -0.04, "rev-vdW-DF2_prefactor_over_the_top_at_300_°C_per_s": "5.5e+12", "log10_rate_constant_per_s": {"rev-vdW-DF2": [-2.6, 0.1, 2.0], "r²SCAN+rVV10": [-4.5, -1.5, 0.7], "optB88-vdW": [-2.9, -0.1, 1.8], "RPBE": [-6.0, -2.7, -0.4], "range": [3.4, 2.8, 2.4], "range_without_RPBE": [1.9, 1.6, 1.3]}}, "from_the_gas": {"about": "Of an ideal gas that is trapped at every collision, and then either leaves or takes this step, on 15 sites a nm². It assumes a free way to where the path begins, which may be a ready hole in the layer, so the real chance may be orders of magnitude lower.", "collisions_per_site_and_s_at_10_Pa": [6400.0, 5800.0, 5400.0], "log10_chance_per_collision_if_the_way_in_is_free": {"rev-vdW-DF2": [0.0, 0.0, 0.0], "r²SCAN+rVV10": [0.0, 0.0, 0.0], "optB88-vdW": [0.0, 0.0, 0.0], "RPBE": [-15.6, -14.1, -13.1], "range": [15.6, 14.1, 13.1], "range_without_RPBE": [0.0, 0.0, 0.0]}}}, "in_rev-vdW-DF2": {"apart": {"Al(N(CH3)2)3*": "N to 1 Al (×2); Al to a spectator's Cl"}, "along_the_path": {"before": {"eV_against_the_top_on_the_structures_mesh": -0.53, "parting_Al1–N6_Å": 1.99, "bonded": "Al to 2 Al and 1 Ru; N to 1 Al (×2)"}, "top": {"eV_against_the_top_on_the_structures_mesh": 0.0, "parting_Al1–N6_Å": 2.83, "bonded": "Al to 4 Al and 1 Ru; N to 1 Al (×2)"}, "after": {"eV_against_the_top_on_the_structures_mesh": -0.65, "parting_Al1–N6_Å": 3.82, "bonded": "Al to 4 Al and 1 Ru; N to 2 Al; N to 1 Al"}}, "at_the_top": {"bonds_to_the_slab_Å": {"Al1–Ru(s)": [2.56], "Al1–Al(s)": [2.7, 2.75, 2.99, 3.09], "N6–Al(s)": [1.91], "N15–Al(s)": [1.99]}, "own_bonds_Å": {"C2–N6": 1.46, "N6–C7": 1.46, "Al1–N15": 1.96, "C11–N15": 1.48, "N15–C16": 1.49, "Al1–N24": 1.8, "C20–N24": 1.45, "N24–C25": 1.46}, "bader_charge_e": -0.29, "bader_charges_e": {"Al1": 2.08, "C2": 0.31, "N6": -1.4, "C7": 0.32, "C11": 0.28, "N15": -1.53, "C16": 0.26, "C20": 0.36, "N24": -1.41, "C25": 0.35}, "work_function_eV": {"the_layer_alone": 5.51, "with_it": 4.87}, "wavenumbers_cm-1": "159i 75 80 116 122 136 141 148 157 175 185 197 208 215 234 242 243 254 262 270 297 304 323 333 362 387 475 497 505 638 884 914 967 1014 1019 1038 1061 1070 1073 1087 1102 1114 1117 1134 1149 1201 1206 1246 1373 1379 1382 1387 1404 1408 1410 1415 1418 1425 1427 1433 1435 1448 1452 1456 1465 1467 2854 2867 2867 2878 2897 2898 2902 2902 2914 2938 2945 2954 2971 2972 3025 3028 3032 3052", "to_the_nearest_spectators_Å": ["H3–Cl(l) 2.47", "H19–Cl(l) 2.52", "H12–Cl(l) 2.75"], "structure_Å": "Al1 0.00 0.00 1.59; C2 0.26 -3.64 2.62; H3 -0.64 -4.04 2.15; H4 0.93 -4.49 2.85; H5 -0.03 -3.19 3.59; N6 0.93 -2.66 1.76; C7 2.19 -2.28 2.42; H8 2.00 -1.90 3.43; H9 2.72 -1.50 1.86; H10 2.87 -3.16 2.51; C11 -2.49 -1.26 2.54; H12 -3.59 -1.29 2.43; H13 -2.27 -1.30 3.63; H14 -2.06 -2.16 2.08; N15 -1.92 -0.03 1.93; C16 -2.45 1.16 2.64; H17 -2.28 1.08 3.73; H18 -3.55 1.24 2.49; H19 -1.97 2.08 2.29; C20 2.30 0.86 3.11; H21 2.72 0.97 2.09; H22 2.43 1.84 3.59; H23 2.95 0.13 3.64; N24 0.92 0.44 3.07; C25 0.38 0.33 4.42; H26 0.35 1.31 4.92; H27 -0.63 -0.09 4.42; H28 1.01 -0.34 5.04; Ru(s) 0.18 0.11 -0.96; Al(s) 0.29 2.43 -0.13; Al(s) 2.46 0.16 -0.27; Al(s) -2.15 0.10 -0.04; Al(s) 0.33 -2.23 0.00; Cl(l) -2.94 -4.86 1.79; Cl(l) -1.87 4.58 2.05; Cl(l) -6.02 -0.08 2.06"}}, "notes": ["Al(N(CH3)2)3* is bound differently on the clean face (Al to 4 Al and 1 Ru; N to 1 Al (×2)), so the two faces' values are of unlike states."], "doubts": ["The barrier to getting through the layer from the gas has no estimate here, and may be what limits this step."], "run_times": ["a search for a fragment's layers with the learned potential PET-MAD (152 atoms): 3,905 s on 16 vCPUs (Intel Xeon).", "anneals by molecular dynamics, and relaxations with a learned potential, and not DFT (134 atoms): 100 s on one shared H100.", "relaxations with a learned potential, and not DFT (134 atoms): 2 s on one shared H100.", "rev-vdW-DF2 relaxation of a slab in our DFT code, 5 runs (134 atoms): 70 to 231 s each on 16 vCPUs (AMD EPYC, Intel Xeon).", "rev-vdW-DF2 single point on a slab in our DFT code, with a search for lower electronic states, 4 runs (134 to 162 atoms): 41 to 283 s each on 16 vCPUs (AMD EPYC).", "a search for a fragment's poses with the learned potential PET-MAD (154 atoms): 1,726 s on 16 vCPUs (AMD EPYC).", "a search for a step's saddles with the learned potential PET-MAD, 2 runs (154 to 162 atoms): 1,851 to 4,539 s each on 16 vCPUs (AMD EPYC).", "a search for a fragment's poses among spectators with the learned potential PET-MAD (162 atoms): 1,602 s on 16 vCPUs (Intel Xeon).", "rev-vdW-DF2 search for a saddle and its ends in our DFT code, with the learned potential PET-MAD choosing the steps (162 atoms): 1,166 s on 16 vCPUs (AMD EPYC).", "r²SCAN+rVV10 single point on a slab in our DFT code, with a search for lower electronic states, 2 runs (134 to 162 atoms): 242 to 788 s each on 16 vCPUs (AMD EPYC, Intel Xeon).", "optB88-vdW single point on a slab in our DFT code, with a search for lower electronic states, 2 runs (134 to 162 atoms): 187 to 260 s each on 16 vCPUs (Intel Xeon).", "RPBE single point on a slab in our DFT code, with a search for lower electronic states, 2 runs (134 to 162 atoms): 71 to 98 s each on 16 vCPUs (AMD EPYC, Intel Xeon).", "rev-vdW-DF2 force constants of an adsorbate by finite differences in our DFT code, 5 runs (162 atoms): 803 to 1,407 s each on 16 vCPUs (AMD EPYC, Intel Xeon)."]}